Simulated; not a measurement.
{"material": "amorphous HfSnO₄ on GaN", "family": "amorphous insulators on GaN and silicon carbide", "design": {"channel": "GaN", "host": "Hf", "guest": "Sn", "share": 0.5, "nitrogen": 0}, "what": "one periodic stack of amorphous HfSnO₄ and GaN(0001), with two interfaces", "formula": "Ga120Hf18Sn18H18N120O81", "method": "Quenched from the melt with the learned potential PET-MAD, and partly relaxed in r²SCAN with the channel's inner planes held. The barriers use this stack's line-up, HSE06 edges for the channel, and dielectric-dependent PBE0 edges for the vibrating glass. The channel is two mirrored halves, whose backs are capped with hydrogen and face each other across a gap.", "check_against_measurements": {"summary": "Barriers for holes were compared with 18 photoemission values from three groups, mostly of simple oxides on GaN. A change of insulator within one group's values was 0.63 eV off, against 1.03 eV for predicting no change, but among the metal oxides alone it was hardly better than predicting no change. Barriers for electrons failed the same check (1.6 eV off, no better than no change), and oxynitrides, the interface's own dipole and the other properties are unchecked.", "properties": {"barrier for holes": {"bar": "missed, with an error in a change of 0.63 eV, where 0.5 was allowed and predicting no change gives 1.03", "least_change_taken_as_resolved": "0.65 eV"}}, "failed": {"barrier for electrons": "an error in a change of 1.63 eV, against a bar of 0.50 and 1.60 for predicting no change"}}, "known_limit": "Against 12 measured cases on GaN and SiC, ten of this method's conduction edges were within about 0.8 eV, as often high as low. MgO's was about 3 eV too low, and that of an oxide of Al and Ti 1.5 eV too high. So a change in the barrier for electrons between insulators was no better than predicting none.", "caveats": ["By our own rule, a cell is partly crystallised if its cations' strongest Bragg peak is over half a perfect crystal's. Glassy ones have 0.15 to 0.4 of it, and some lie between.", "The hybrid's gaps of these glasses can miss those of real films by about 2 eV either way. Silica's is 9.9 eV against a measured 8.9 (Afanas'ev and Stesmans, 2000), and MgO's barriers on GaN are 2.3 eV for holes and 0.1 for electrons, against a measured 1.2 and 2.8 (Supardan and colleagues, 2019)."], "against_photoemission": "This very pair wasn't compared. In the check's HfO₂ on GaN, the barrier for holes is 0.31 eV above the median of 2 series of measurements (whose values span 1.3 eV). This design may miss by another amount.", "quench_ps": 13.8, "partly_crystallised": false, "strongest_bragg_peak_of_the_cations": 0.324, "barriers_ev": {"electrons": 0.444, "holes": 0.741}, "r2scan_gap_at_one_k_point_ev": 1.841, "largest_force_left_ev_angstrom": 0.108, "structure_from_learned_potential": {"lattice_angstrom": [[9.567, 5.524, 0.0], [-9.567, 5.524, 0.0], [0.0, 0.0, 46.577]], "sites_fractional": [["Ga", 0.0007, 0.5042, 0.6018], ["Ga", 0.1752, 0.8366, 0.6019], ["Ga", 0.0023, 0.9988, 0.6036], ["Ga", 0.163, 0.3354, 0.6009], ["Ga", 0.3356, 0.6706, 0.604], ["Ga", 0.3306, 0.1693, 0.6033], ["Ga", 0.4997, 0.4981, 0.6025], ["Ga", 0.6673, 0.8341, 0.6035], ["Ga", 0.503, 0.0044, 0.6018], ["Ga", 0.6693, 0.3371, 0.6003], ["Ga", 0.8335, 0.665, 0.6017], ["Ga", 0.8326, 0.1711, 0.603], ["N", 0.1714, 0.669, 0.5885], ["N", 0.3381, 0.0081, 0.5882], ["N", 0.1638, 0.1673, 0.5886], ["N", 0.3346, 0.5029, 0.5895], ["N", 0.5025, 0.8357, 0.589], ["N", 0.498, 0.3329, 0.5887], ["N", 0.6652, 0.6665, 0.5887], ["N", 0.8349, 0.002, 0.5905], ["N", 0.6679, 0.1695, 0.5877], ["N", 0.8343, 0.5023, 0.5872], ["N", 0.0033, 0.8324, 0.589], ["N", 0.998, 0.3349, 0.5877], ["Ga", 0.1677, 0.667, 0.5468], ["Ga", 0.3343, 0.0016, 0.5467], ["Ga", 0.1662, 0.1663, 0.5468], ["Ga", 0.3337, 0.501, 0.5471], ["Ga", 0.5004, 0.8335, 0.5471], ["Ga", 0.4992, 0.3329, 0.5467], ["Ga", 0.6662, 0.6666, 0.5469], ["Ga", 0.8336, 0.0003, 0.5476], ["Ga", 0.667, 0.1668, 0.5464], ["Ga", 0.8339, 0.5006, 0.546], ["Ga", 0.0006, 0.8333, 0.547], ["Ga", 0.9993, 0.3333, 0.5464], ["N", 0.0, 0.5, 0.5329], ["N", 0.1667, 0.8333, 0.5329], ["N", 0.0, 0.0, 0.5329], ["N", 0.1667, 0.3333, 0.5329], ["N", 0.3333, 0.6667, 0.5329], ["N", 0.3333, 0.1667, 0.5329], ["N", 0.5, 0.5, 0.5329], ["N", 0.6667, 0.8333, 0.5329], ["N", 0.5, 0.0, 0.5329], ["N", 0.6667, 0.3333, 0.5329], ["N", 0.8333, 0.6667, 0.5329], ["N", 0.8333, 0.1667, 0.5329], ["Ga", 0.0, 0.5, 0.4909], ["Ga", 0.1667, 0.8333, 0.4909], ["Ga", 0.0, 0.0, 0.4909], ["Ga", 0.1667, 0.3333, 0.4909], ["Ga", 0.3333, 0.6667, 0.4909], ["Ga", 0.3333, 0.1667, 0.4909], ["Ga", 0.5, 0.5, 0.4909], ["Ga", 0.6667, 0.8333, 0.4909], ["Ga", 0.5, 0.0, 0.4909], ["Ga", 0.6667, 0.3333, 0.4909], ["Ga", 0.8333, 0.6667, 0.4909], ["Ga", 0.8333, 0.1667, 0.4909], ["N", 0.1667, 0.6667, 0.4771], ["N", 0.3333, 1.0, 0.4771], ["N", 0.1667, 0.1667, 0.4771], ["N", 0.3333, 0.5, 0.4771], ["N", 0.5, 0.8333, 0.4771], ["N", 0.5, 0.3333, 0.4771], ["N", 0.6667, 0.6667, 0.4771], ["N", 0.8333, 1.0, 0.4771], ["N", 0.6667, 0.1667, 0.4771], ["N", 0.8333, 0.5, 0.4771], ["N", 0.0, 0.8333, 0.4771], ["N", 1.0, 0.3333, 0.4771], ["Ga", 0.1667, 0.6667, 0.4351], ["Ga", 0.3333, 1.0, 0.4351], ["Ga", 0.1667, 0.1667, 0.4351], ["Ga", 0.3333, 0.5, 0.4351], ["Ga", 0.5, 0.8333, 0.4351], ["Ga", 0.5, 0.3333, 0.4351], ["Ga", 0.6667, 0.6667, 0.4351], ["Ga", 0.8333, 1.0, 0.4351], ["Ga", 0.6667, 0.1667, 0.4351], ["Ga", 0.8333, 0.5, 0.4351], ["Ga", 0.0, 0.8333, 0.4351], ["Ga", 1.0, 0.3333, 0.4351], ["N", 0.0, 0.5, 0.4214], ["N", 0.1667, 0.8333, 0.4214], ["N", 0.0, 0.0, 0.4214], ["N", 0.1667, 0.3333, 0.4214], ["N", 0.3333, 0.6667, 0.4214], ["N", 0.3333, 0.1667, 0.4214], ["N", 0.5, 0.5, 0.4214], ["N", 0.6667, 0.8333, 0.4214], ["N", 0.5, 0.0, 0.4214], ["N", 0.6667, 0.3333, 0.4214], ["N", 0.8333, 0.6667, 0.4214], ["N", 0.8333, 0.1667, 0.4214], ["Ga", 0.0, 0.5, 0.3793], ["Ga", 0.1667, 0.8333, 0.3793], ["Ga", 0.0, 0.0, 0.3793], ["Ga", 0.1667, 0.3333, 0.3793], ["Ga", 0.3333, 0.6667, 0.3793], ["Ga", 0.3333, 0.1667, 0.3793], ["Ga", 0.5, 0.5, 0.3793], ["Ga", 0.6667, 0.8333, 0.3793], ["Ga", 0.5, 0.0, 0.3793], ["Ga", 0.6667, 0.3333, 0.3793], ["Ga", 0.8333, 0.6667, 0.3793], ["Ga", 0.8333, 0.1667, 0.3793], ["N", 0.1667, 0.6667, 0.3656], ["N", 0.3333, 1.0, 0.3656], ["N", 0.1667, 0.1667, 0.3656], ["N", 0.3333, 0.5, 0.3656], ["N", 0.5, 0.8333, 0.3656], ["N", 0.5, 0.3333, 0.3656], ["N", 0.6667, 0.6667, 0.3656], ["N", 0.8333, 1.0, 0.3656], ["N", 0.6667, 0.1667, 0.3656], ["N", 0.8333, 0.5, 0.3656], ["N", 0.0, 0.8333, 0.3656], ["N", 1.0, 0.3333, 0.3656], ["H", 0.3333, 1.0, 0.3437], ["H", 0.1667, 0.1667, 0.3437], ["H", 0.3333, 0.5, 0.3437], ["H", 0.5, 0.8333, 0.3437], ["H", 0.6667, 0.6667, 0.3437], ["H", 0.6667, 0.1667, 0.3437], ["H", 0.8333, 0.5, 0.3437], ["H", 0.0, 0.8333, 0.3437], ["H", 1.0, 0.3333, 0.3437], ["Ga", 0.9947, 0.4976, 0.0001], ["Ga", 0.1625, 0.8335, 0.0008], ["Ga", 0.9955, 0.998, 0.0004], ["Ga", 0.1607, 0.334, 0.0013], ["Ga", 0.3279, 0.6657, 0.0013], ["Ga", 0.3293, 0.1658, 0.003], ["Ga", 0.4936, 0.4963, 0.9986], ["Ga", 0.6613, 0.8321, 0.0017], ["Ga", 0.4958, 0.9995, 0.0001], ["Ga", 0.6621, 0.3339, 0.999], ["Ga", 0.8296, 0.664, 0.9994], ["Ga", 0.8327, 0.1671, 1.0], ["N", 0.1606, 0.6655, 0.0138], ["N", 0.3293, 0.9979, 0.0145], ["N", 0.1602, 0.1656, 0.0142], ["N", 0.3295, 0.5002, 0.014], ["N", 0.4947, 0.8326, 0.0144], ["N", 0.4969, 0.3334, 0.0144], ["N", 0.6618, 0.6637, 0.0127], ["N", 0.8297, 0.999, 0.0142], ["N", 0.6643, 0.1665, 0.0127], ["N", 0.8302, 0.4988, 0.0139], ["N", 0.9956, 0.8319, 0.0139], ["N", 0.9954, 0.3337, 0.0145], ["Ga", 0.1656, 0.6663, 0.0558], ["Ga", 0.3331, 0.9994, 0.0562], ["Ga", 0.1655, 0.1664, 0.0561], ["Ga", 0.3336, 0.5002, 0.0557], ["Ga", 0.4993, 0.8334, 0.056], ["Ga", 0.5007, 0.3343, 0.0558], ["Ga", 0.6661, 0.6657, 0.0552], ["Ga", 0.8333, 0.0003, 0.0559], ["Ga", 0.6666, 0.1671, 0.0551], ["Ga", 0.833, 0.4999, 0.0555], ["Ga", 0.9993, 0.833, 0.0557], ["Ga", 0.9993, 0.3335, 0.056], ["N", 0.0, 0.5, 0.0695], ["N", 0.1667, 0.8333, 0.0695], ["N", 0.0, 0.0, 0.0695], ["N", 0.1667, 0.3333, 0.0695], ["N", 0.3333, 0.6667, 0.0695], ["N", 0.3333, 0.1667, 0.0695], ["N", 0.5, 0.5, 0.0695], ["N", 0.6667, 0.8333, 0.0695], ["N", 0.5, 0.0, 0.0695], ["N", 0.6667, 0.3333, 0.0695], ["N", 0.8333, 0.6667, 0.0695], ["N", 0.8333, 0.1667, 0.0695], ["Ga", 0.0, 0.5, 0.1115], ["Ga", 0.1667, 0.8333, 0.1115], ["Ga", 0.0, 0.0, 0.1115], ["Ga", 0.1667, 0.3333, 0.1115], ["Ga", 0.3333, 0.6667, 0.1115], ["Ga", 0.3333, 0.1667, 0.1115], ["Ga", 0.5, 0.5, 0.1115], ["Ga", 0.6667, 0.8333, 0.1115], ["Ga", 0.5, 0.0, 0.1115], ["Ga", 0.6667, 0.3333, 0.1115], ["Ga", 0.8333, 0.6667, 0.1115], ["Ga", 0.8333, 0.1667, 0.1115], ["N", 0.1667, 0.6667, 0.1253], ["N", 0.3333, 1.0, 0.1253], ["N", 0.1667, 0.1667, 0.1253], ["N", 0.3333, 0.5, 0.1253], ["N", 0.5, 0.8333, 0.1253], ["N", 0.5, 0.3333, 0.1253], ["N", 0.6667, 0.6667, 0.1253], ["N", 0.8333, 1.0, 0.1253], ["N", 0.6667, 0.1667, 0.1253], ["N", 0.8333, 0.5, 0.1253], ["N", 0.0, 0.8333, 0.1253], ["N", 1.0, 0.3333, 0.1253], ["Ga", 0.1667, 0.6667, 0.1673], ["Ga", 0.3333, 1.0, 0.1673], ["Ga", 0.1667, 0.1667, 0.1673], ["Ga", 0.3333, 0.5, 0.1673], ["Ga", 0.5, 0.8333, 0.1673], ["Ga", 0.5, 0.3333, 0.1673], ["Ga", 0.6667, 0.6667, 0.1673], ["Ga", 0.8333, 1.0, 0.1673], ["Ga", 0.6667, 0.1667, 0.1673], ["Ga", 0.8333, 0.5, 0.1673], ["Ga", 0.0, 0.8333, 0.1673], ["Ga", 1.0, 0.3333, 0.1673], ["N", 0.0, 0.5, 0.181], ["N", 0.1667, 0.8333, 0.181], ["N", 0.0, 0.0, 0.181], ["N", 0.1667, 0.3333, 0.181], ["N", 0.3333, 0.6667, 0.181], ["N", 0.3333, 0.1667, 0.181], ["N", 0.5, 0.5, 0.181], ["N", 0.6667, 0.8333, 0.181], ["N", 0.5, 0.0, 0.181], ["N", 0.6667, 0.3333, 0.181], ["N", 0.8333, 0.6667, 0.181], ["N", 0.8333, 0.1667, 0.181], ["Ga", 0.0, 0.5, 0.223], ["Ga", 0.1667, 0.8333, 0.223], ["Ga", 0.0, 0.0, 0.223], ["Ga", 0.1667, 0.3333, 0.223], ["Ga", 0.3333, 0.6667, 0.223], ["Ga", 0.3333, 0.1667, 0.223], ["Ga", 0.5, 0.5, 0.223], ["Ga", 0.6667, 0.8333, 0.223], ["Ga", 0.5, 0.0, 0.223], ["Ga", 0.6667, 0.3333, 0.223], ["Ga", 0.8333, 0.6667, 0.223], ["Ga", 0.8333, 0.1667, 0.223], ["N", 0.1667, 0.6667, 0.2368], ["N", 0.3333, 1.0, 0.2368], ["N", 0.1667, 0.1667, 0.2368], ["N", 0.3333, 0.5, 0.2368], ["N", 0.5, 0.8333, 0.2368], ["N", 0.5, 0.3333, 0.2368], ["N", 0.6667, 0.6667, 0.2368], ["N", 0.8333, 1.0, 0.2368], ["N", 0.6667, 0.1667, 0.2368], ["N", 0.8333, 0.5, 0.2368], ["N", 0.0, 0.8333, 0.2368], ["N", 1.0, 0.3333, 0.2368], ["H", 0.3333, 1.0, 0.2587], ["H", 0.1667, 0.1667, 0.2587], ["H", 0.3333, 0.5, 0.2587], ["H", 0.5, 0.8333, 0.2587], ["H", 0.6667, 0.6667, 0.2587], ["H", 0.6667, 0.1667, 0.2587], ["H", 0.8333, 0.5, 0.2587], ["H", 0.0, 0.8333, 0.2587], ["H", 1.0, 0.3333, 0.2587], ["Hf", 0.3607, 0.0497, 0.9325], ["Sn", 0.6845, 0.4884, 0.6695], ["O", 0.6513, 0.8548, 0.9625], ["Sn", 0.8401, 0.8196, 0.6659], ["O", 0.2347, 0.8683, 0.6394], ["O", 0.3227, 0.8407, 0.9157], ["O", 0.0002, 0.823, 0.6879], ["O", 0.6766, 0.529, 0.904], ["O", 0.8418, 0.5382, 0.6951], ["O", 0.3485, 0.477, 0.6914], ["O", 0.3681, 0.6958, 0.6439], ["O", 0.1581, 0.3017, 0.7443], ["O", 0.2097, 0.7687, 0.7888], ["O", 0.5787, 0.3048, 0.6908], ["O", 0.3253, 0.5754, 0.8018], ["O", 0.8113, 0.6515, 0.6412], ["Hf", 0.7867, 0.4852, 0.931], ["O", 0.0068, 0.9674, 0.6429], ["O", 0.3037, 0.0297, 0.8581], ["O", 0.9744, 0.8474, 0.8052], ["Hf", 0.7234, 0.1525, 0.8907], ["O", 0.4548, 0.5611, 0.8609], ["O", 0.593, 0.9945, 0.8597], ["Sn", 0.1528, 0.6691, 0.9369], ["Sn", 0.0105, 0.3272, 0.9316], ["O", 0.6428, 0.22, 0.7473], ["O", 0.0214, 0.4495, 0.7505], ["O", 0.7548, 0.7615, 0.8548], ["O", 0.8396, 0.0478, 0.8225], ["O", 0.3192, 0.6869, 0.9615], ["Sn", 0.8363, 0.2741, 0.7509], ["O", 0.0201, 0.7311, 0.7466], ["Sn", 0.325, 0.4297, 0.8269], ["O", 0.8243, 0.2804, 0.6933], ["O", 0.3833, 0.0532, 0.6837], ["Hf", 0.1109, 0.8798, 0.7754], ["O", 0.4702, 0.6814, 0.9085], ["O", 0.3309, 0.2762, 0.8527], ["O", 0.1616, 0.9806, 0.9139], ["O", 0.8495, 0.9507, 0.6981], ["O", 0.4963, 0.7811, 0.6936], ["Hf", 0.2024, 0.4743, 0.7214], ["O", 0.2187, 0.8062, 0.6923], ["O", 0.1566, 0.8351, 0.9601], ["O", 0.1554, 0.5177, 0.9127], ["O", 0.1798, 0.2814, 0.9093], ["Sn", 0.2116, 0.1418, 0.8834], ["O", 0.8497, 0.1098, 0.7366], ["Hf", 0.6712, 0.9363, 0.7161], ["O", 0.3875, 0.2538, 0.7421], ["Sn", 0.4967, 0.6432, 0.6658], ["O", 0.5867, 0.2136, 0.8284], ["O", 0.0039, 0.493, 0.9594], ["O", 0.4706, 0.4855, 0.9596], ["O", 0.8673, 0.1692, 0.961], ["Sn", 0.905, 0.9217, 0.8347], ["O", 0.6693, 0.344, 0.6399], ["O", 0.9892, 0.6629, 0.916], ["Sn", 0.3201, 0.3231, 0.9407], ["Sn", 0.0247, 0.1136, 0.7201], ["Sn", 0.2556, 0.2947, 0.668], ["O", 0.6668, 0.3575, 0.9606], ["O", 0.0161, 0.4686, 0.8146], ["Sn", 0.2954, 0.5751, 0.8796], ["O", 0.32, 0.1607, 0.9637], ["O", 0.8176, 0.8272, 0.9141], ["O", 0.4862, 0.4773, 0.6435], ["O", 0.288, 0.7305, 0.8611], ["O", 0.1421, 0.2734, 0.8052], ["O", 0.1596, 0.3361, 0.9616], ["O", 0.8248, 0.1997, 0.6421], ["O", 0.502, 0.9491, 0.8014], ["O", 0.4147, 0.3489, 0.8008], ["Hf", 0.1837, 0.9674, 0.6691], ["O", 0.1459, 0.3415, 0.6405], ["Hf", 0.0267, 0.6692, 0.7078], ["O", 0.8464, 0.6598, 0.9601], ["O", 0.6714, 0.8138, 0.6436], ["Hf", 0.6689, 0.0921, 0.8199], ["Hf", 0.6573, 0.1903, 0.6674], ["O", 0.2927, 0.1666, 0.6427], ["Sn", 0.1535, 0.5665, 0.7852], ["O", 0.1822, 0.1244, 0.6945], ["Hf", 0.3966, 0.8737, 0.6714], ["Hf", 0.9864, 0.3643, 0.6658], ["Sn", 0.3972, 0.9267, 0.8719], ["Hf", 0.8201, 0.9911, 0.936], ["O", 0.168, 0.4105, 0.8547], ["O", 0.3578, 0.9721, 0.7462], ["O", 0.6505, 0.9646, 0.9142], ["Sn", 0.4859, 0.8287, 0.9377], ["O", 0.5818, 0.8629, 0.7516], ["O", 0.5818, 0.0354, 0.6988], ["O", 0.5325, 0.0154, 0.6412], ["O", 0.0873, 0.0356, 0.7533], ["O", 0.2614, 0.0696, 0.7952], ["O", 0.0967, 0.5276, 0.6956], ["Hf", 0.2499, 0.2259, 0.7715], ["Sn", 0.4006, 0.182, 0.8254], ["O", 0.832, 0.3406, 0.9141], ["O", 0.033, 0.0485, 0.8636], ["Hf", 0.9851, 0.2863, 0.8265], ["O", 0.5111, 0.0917, 0.9019], ["O", 0.9705, 0.9713, 0.9605], ["Sn", 0.9852, 0.8283, 0.9344], ["O", 0.0805, 0.2828, 0.693], ["O", 0.4742, 0.9906, 0.9605], ["O", 0.3837, 0.228, 0.9118], ["O", 0.2838, 0.6397, 0.7482], ["O", 0.6641, 0.6507, 0.6867], ["Hf", 0.4058, 0.849, 0.7668], ["O", 0.9003, 0.1499, 0.9071], ["Hf", 0.6403, 0.67, 0.8875], ["O", 0.8243, 0.2353, 0.8544], ["O", 0.8283, 0.2287, 0.7928], ["O", 0.9999, 0.5092, 0.6401], ["Hf", 0.472, 0.1577, 0.7238]]}, "structure_after_r2scan": {"lattice_angstrom": [[9.567, 5.524, 0.0], [-9.567, 5.524, 0.0], [0.0, 0.0, 46.577]], "sites_fractional": [["Ga", 0.0027, 0.5039, 0.6017], ["Ga", 0.1766, 0.8365, 0.6016], ["Ga", 0.0037, 0.9985, 0.6035], ["Ga", 0.1649, 0.3349, 0.6008], ["Ga", 0.3373, 0.6702, 0.6038], ["Ga", 0.3322, 0.1688, 0.603], ["Ga", 0.5013, 0.4979, 0.6022], ["Ga", 0.6689, 0.8337, 0.6033], ["Ga", 0.5043, 0.0039, 0.6017], ["Ga", 0.6707, 0.3367, 0.6001], ["Ga", 0.8349, 0.6647, 0.6016], ["Ga", 0.8347, 0.1712, 0.6024], ["N", 0.1733, 0.669, 0.5884], ["N", 0.3397, 0.008, 0.588], ["N", 0.1653, 0.1668, 0.5885], ["N", 0.3361, 0.5026, 0.5893], ["N", 0.504, 0.8356, 0.5889], ["N", 0.4996, 0.3328, 0.5886], ["N", 0.6669, 0.6663, 0.5886], ["N", 0.8364, 0.0016, 0.5903], ["N", 0.6693, 0.1693, 0.5876], ["N", 0.8361, 0.5022, 0.5873], ["N", 0.0046, 0.8322, 0.589], ["N", 0.0003, 0.3352, 0.5876], ["Ga", 0.1679, 0.6669, 0.5468], ["Ga", 0.3346, 0.0017, 0.5466], ["Ga", 0.1662, 0.1663, 0.5468], ["Ga", 0.3339, 0.501, 0.5471], ["Ga", 0.5005, 0.8334, 0.5471], ["Ga", 0.4993, 0.3329, 0.5467], ["Ga", 0.6665, 0.6667, 0.5468], ["Ga", 0.8339, 0.0003, 0.5476], ["Ga", 0.667, 0.1667, 0.5463], ["Ga", 0.8341, 0.5007, 0.5461], ["Ga", 0.0007, 0.8332, 0.547], ["Ga", 0.9996, 0.3335, 0.5464], ["N", 0.0, 0.5, 0.5329], ["N", 0.1667, 0.8333, 0.5329], ["N", 0.0, 0.0, 0.5329], ["N", 0.1667, 0.3333, 0.5329], ["N", 0.3333, 0.6667, 0.5329], ["N", 0.3333, 0.1667, 0.5329], ["N", 0.5, 0.5, 0.5329], ["N", 0.6667, 0.8333, 0.5329], ["N", 0.5, 0.0, 0.5329], ["N", 0.6667, 0.3333, 0.5329], ["N", 0.8333, 0.6667, 0.5329], ["N", 0.8333, 0.1667, 0.5329], ["Ga", 0.0, 0.5, 0.4909], ["Ga", 0.1667, 0.8333, 0.4909], ["Ga", 0.0, 0.0, 0.4909], ["Ga", 0.1667, 0.3333, 0.4909], ["Ga", 0.3333, 0.6667, 0.4909], ["Ga", 0.3333, 0.1667, 0.4909], ["Ga", 0.5, 0.5, 0.4909], ["Ga", 0.6667, 0.8333, 0.4909], ["Ga", 0.5, 0.0, 0.4909], ["Ga", 0.6667, 0.3333, 0.4909], ["Ga", 0.8333, 0.6667, 0.4909], ["Ga", 0.8333, 0.1667, 0.4909], ["N", 0.1667, 0.6667, 0.4771], ["N", 0.3333, 1.0, 0.4771], ["N", 0.1667, 0.1667, 0.4771], ["N", 0.3333, 0.5, 0.4771], ["N", 0.5, 0.8333, 0.4771], ["N", 0.5, 0.3333, 0.4771], ["N", 0.6667, 0.6667, 0.4771], ["N", 0.8333, 1.0, 0.4771], ["N", 0.6667, 0.1667, 0.4771], ["N", 0.8333, 0.5, 0.4771], ["N", 0.0, 0.8333, 0.4771], ["N", 1.0, 0.3333, 0.4771], ["Ga", 0.1667, 0.6667, 0.4351], ["Ga", 0.3333, 1.0, 0.4351], ["Ga", 0.1667, 0.1667, 0.4351], ["Ga", 0.3333, 0.5, 0.4351], ["Ga", 0.5, 0.8333, 0.4351], ["Ga", 0.5, 0.3333, 0.4351], ["Ga", 0.6667, 0.6667, 0.4351], ["Ga", 0.8333, 1.0, 0.4351], ["Ga", 0.6667, 0.1667, 0.4351], ["Ga", 0.8333, 0.5, 0.4351], ["Ga", 0.0, 0.8333, 0.4351], ["Ga", 1.0, 0.3333, 0.4351], ["N", 0.0, 0.5, 0.4214], ["N", 0.1667, 0.8333, 0.4214], ["N", 0.0, 0.0, 0.4214], ["N", 0.1667, 0.3333, 0.4214], ["N", 0.3333, 0.6667, 0.4214], ["N", 0.3333, 0.1667, 0.4214], ["N", 0.5, 0.5, 0.4214], ["N", 0.6667, 0.8333, 0.4214], ["N", 0.5, 0.0, 0.4214], ["N", 0.6667, 0.3333, 0.4214], ["N", 0.8333, 0.6667, 0.4214], ["N", 0.8333, 0.1667, 0.4214], ["Ga", 0.0, 0.5, 0.3793], ["Ga", 0.1667, 0.8333, 0.3793], ["Ga", 0.0, 0.0, 0.3793], ["Ga", 0.1667, 0.3333, 0.3793], ["Ga", 0.3333, 0.6667, 0.3793], ["Ga", 0.3333, 0.1667, 0.3793], ["Ga", 0.5, 0.5, 0.3793], ["Ga", 0.6667, 0.8333, 0.3793], ["Ga", 0.5, 0.0, 0.3793], ["Ga", 0.6667, 0.3333, 0.3793], ["Ga", 0.8333, 0.6667, 0.3793], ["Ga", 0.8333, 0.1667, 0.3793], ["N", 0.1667, 0.6667, 0.3656], ["N", 0.3333, 1.0, 0.3656], ["N", 0.1667, 0.1667, 0.3656], ["N", 0.3333, 0.5, 0.3656], ["N", 0.5, 0.8333, 0.3656], ["N", 0.5, 0.3333, 0.3656], ["N", 0.6667, 0.6667, 0.3656], ["N", 0.8333, 1.0, 0.3656], ["N", 0.6667, 0.1667, 0.3656], ["N", 0.8333, 0.5, 0.3656], ["N", 0.0, 0.8333, 0.3656], ["N", 1.0, 0.3333, 0.3656], ["H", 0.3333, 1.0, 0.3437], ["H", 0.1667, 0.1667, 0.3437], ["H", 0.3333, 0.5, 0.3437], ["H", 0.5, 0.8333, 0.3437], ["H", 0.6667, 0.6667, 0.3437], ["H", 0.6667, 0.1667, 0.3437], ["H", 0.8333, 0.5, 0.3437], ["H", 0.0, 0.8333, 0.3437], ["H", 1.0, 0.3333, 0.3437], ["Ga", 0.9966, 0.4973, 0.0008], ["Ga", 0.1651, 0.8331, 0.0005], ["Ga", 0.9985, 0.9972, 0.0006], ["Ga", 0.1629, 0.3312, 0.9998], ["Ga", 0.33, 0.6646, 0.0011], ["Ga", 0.3321, 0.1651, 0.0023], ["Ga", 0.4965, 0.496, 0.9989], ["Ga", 0.6639, 0.8313, 0.0018], ["Ga", 0.4983, 0.9982, 0.0], ["Ga", 0.664, 0.3336, 0.9992], ["Ga", 0.8324, 0.6637, 0.9994], ["Ga", 0.8332, 0.1657, 0.0008], ["N", 0.1633, 0.6654, 0.0137], ["N", 0.3319, 0.9974, 0.0143], ["N", 0.1633, 0.1652, 0.0139], ["N", 0.33, 0.498, 0.0135], ["N", 0.4967, 0.8313, 0.0144], ["N", 0.4987, 0.3326, 0.0144], ["N", 0.6647, 0.6632, 0.0129], ["N", 0.8324, 0.9982, 0.0143], ["N", 0.6653, 0.1658, 0.013], ["N", 0.8321, 0.4984, 0.014], ["N", 0.9985, 0.8312, 0.0139], ["N", 0.9993, 0.3331, 0.0142], ["Ga", 0.166, 0.6665, 0.0558], ["Ga", 0.3333, 0.9995, 0.056], ["Ga", 0.1659, 0.1667, 0.0558], ["Ga", 0.3331, 0.4995, 0.0555], ["Ga", 0.4994, 0.8334, 0.056], ["Ga", 0.5006, 0.334, 0.0558], ["Ga", 0.6664, 0.6656, 0.0553], ["Ga", 0.8335, 0.0, 0.056], ["Ga", 0.6664, 0.167, 0.0553], ["Ga", 0.833, 0.4998, 0.0556], ["Ga", 0.9996, 0.8328, 0.0557], ["Ga", 0.0003, 0.3336, 0.0559], ["N", 0.0, 0.5, 0.0695], ["N", 0.1667, 0.8333, 0.0695], ["N", 0.0, 0.0, 0.0695], ["N", 0.1667, 0.3333, 0.0695], ["N", 0.3333, 0.6667, 0.0695], ["N", 0.3333, 0.1667, 0.0695], ["N", 0.5, 0.5, 0.0695], ["N", 0.6667, 0.8333, 0.0695], ["N", 0.5, 0.0, 0.0695], ["N", 0.6667, 0.3333, 0.0695], ["N", 0.8333, 0.6667, 0.0695], ["N", 0.8333, 0.1667, 0.0695], ["Ga", 0.0, 0.5, 0.1115], ["Ga", 0.1667, 0.8333, 0.1115], ["Ga", 0.0, 0.0, 0.1115], ["Ga", 0.1667, 0.3333, 0.1115], ["Ga", 0.3333, 0.6667, 0.1115], ["Ga", 0.3333, 0.1667, 0.1115], ["Ga", 0.5, 0.5, 0.1115], ["Ga", 0.6667, 0.8333, 0.1115], ["Ga", 0.5, 0.0, 0.1115], ["Ga", 0.6667, 0.3333, 0.1115], ["Ga", 0.8333, 0.6667, 0.1115], ["Ga", 0.8333, 0.1667, 0.1115], ["N", 0.1667, 0.6667, 0.1253], ["N", 0.3333, 1.0, 0.1253], ["N", 0.1667, 0.1667, 0.1253], ["N", 0.3333, 0.5, 0.1253], ["N", 0.5, 0.8333, 0.1253], ["N", 0.5, 0.3333, 0.1253], ["N", 0.6667, 0.6667, 0.1253], ["N", 0.8333, 1.0, 0.1253], ["N", 0.6667, 0.1667, 0.1253], ["N", 0.8333, 0.5, 0.1253], ["N", 0.0, 0.8333, 0.1253], ["N", 1.0, 0.3333, 0.1253], ["Ga", 0.1667, 0.6667, 0.1673], ["Ga", 0.3333, 1.0, 0.1673], ["Ga", 0.1667, 0.1667, 0.1673], ["Ga", 0.3333, 0.5, 0.1673], ["Ga", 0.5, 0.8333, 0.1673], ["Ga", 0.5, 0.3333, 0.1673], ["Ga", 0.6667, 0.6667, 0.1673], ["Ga", 0.8333, 1.0, 0.1673], ["Ga", 0.6667, 0.1667, 0.1673], ["Ga", 0.8333, 0.5, 0.1673], ["Ga", 0.0, 0.8333, 0.1673], ["Ga", 1.0, 0.3333, 0.1673], ["N", 0.0, 0.5, 0.181], ["N", 0.1667, 0.8333, 0.181], ["N", 0.0, 0.0, 0.181], ["N", 0.1667, 0.3333, 0.181], ["N", 0.3333, 0.6667, 0.181], ["N", 0.3333, 0.1667, 0.181], ["N", 0.5, 0.5, 0.181], ["N", 0.6667, 0.8333, 0.181], ["N", 0.5, 0.0, 0.181], ["N", 0.6667, 0.3333, 0.181], ["N", 0.8333, 0.6667, 0.181], ["N", 0.8333, 0.1667, 0.181], ["Ga", 0.0, 0.5, 0.223], ["Ga", 0.1667, 0.8333, 0.223], ["Ga", 0.0, 0.0, 0.223], ["Ga", 0.1667, 0.3333, 0.223], ["Ga", 0.3333, 0.6667, 0.223], ["Ga", 0.3333, 0.1667, 0.223], ["Ga", 0.5, 0.5, 0.223], ["Ga", 0.6667, 0.8333, 0.223], ["Ga", 0.5, 0.0, 0.223], ["Ga", 0.6667, 0.3333, 0.223], ["Ga", 0.8333, 0.6667, 0.223], ["Ga", 0.8333, 0.1667, 0.223], ["N", 0.1667, 0.6667, 0.2368], ["N", 0.3333, 1.0, 0.2368], ["N", 0.1667, 0.1667, 0.2368], ["N", 0.3333, 0.5, 0.2368], ["N", 0.5, 0.8333, 0.2368], ["N", 0.5, 0.3333, 0.2368], ["N", 0.6667, 0.6667, 0.2368], ["N", 0.8333, 1.0, 0.2368], ["N", 0.6667, 0.1667, 0.2368], ["N", 0.8333, 0.5, 0.2368], ["N", 0.0, 0.8333, 0.2368], ["N", 1.0, 0.3333, 0.2368], ["H", 0.3333, 1.0, 0.2587], ["H", 0.1667, 0.1667, 0.2587], ["H", 0.3333, 0.5, 0.2587], ["H", 0.5, 0.8333, 0.2587], ["H", 0.6667, 0.6667, 0.2587], ["H", 0.6667, 0.1667, 0.2587], ["H", 0.8333, 0.5, 0.2587], ["H", 0.0, 0.8333, 0.2587], ["H", 1.0, 0.3333, 0.2587], ["Hf", 0.3678, 0.0437, 0.9322], ["Sn", 0.6882, 0.4861, 0.6696], ["O", 0.6578, 0.8525, 0.9626], ["Sn", 0.8434, 0.8174, 0.6657], ["O", 0.2386, 0.868, 0.6388], ["O", 0.3281, 0.8356, 0.9159], ["O", 0.0029, 0.8185, 0.6875], ["O", 0.6796, 0.5244, 0.9041], ["O", 0.8463, 0.5348, 0.6947], ["O", 0.3521, 0.4746, 0.691], ["O", 0.3727, 0.6943, 0.6436], ["O", 0.167, 0.2959, 0.7437], ["O", 0.2151, 0.7607, 0.7889], ["O", 0.5824, 0.3011, 0.6903], ["O", 0.3369, 0.5696, 0.8012], ["O", 0.8142, 0.6496, 0.641], ["Hf", 0.7901, 0.4856, 0.9314], ["O", 0.009, 0.9661, 0.6427], ["O", 0.3151, 0.0181, 0.8568], ["O", 0.9848, 0.8406, 0.806], ["Hf", 0.7268, 0.1457, 0.8906], ["O", 0.4665, 0.5524, 0.8609], ["O", 0.5991, 0.9844, 0.86], ["Sn", 0.1584, 0.6671, 0.9364], ["Sn", 0.0002, 0.3286, 0.9343], ["O", 0.6516, 0.2177, 0.7471], ["O", 0.0291, 0.4423, 0.7508], ["O", 0.7679, 0.7594, 0.8556], ["O", 0.8505, 0.0387, 0.8224], ["O", 0.3226, 0.6812, 0.9611], ["Sn", 0.8436, 0.2694, 0.7519], ["O", 0.0254, 0.7257, 0.7464], ["Sn", 0.3391, 0.4247, 0.8259], ["O", 0.829, 0.277, 0.6926], ["O", 0.3856, 0.0496, 0.6837], ["Hf", 0.1172, 0.8723, 0.7753], ["O", 0.4779, 0.6726, 0.9097], ["O", 0.3509, 0.2707, 0.8509], ["O", 0.1684, 0.9806, 0.9133], ["O", 0.8543, 0.9495, 0.6978], ["O", 0.5032, 0.781, 0.6931], ["Hf", 0.2066, 0.47, 0.7216], ["O", 0.2221, 0.8027, 0.6917], ["O", 0.1628, 0.834, 0.9597], ["O", 0.147, 0.5075, 0.9131], ["O", 0.2407, 0.3307, 0.9031], ["Sn", 0.2332, 0.1435, 0.8818], ["O", 0.8571, 0.1076, 0.7365], ["Hf", 0.6764, 0.9366, 0.7158], ["O", 0.3953, 0.2485, 0.7412], ["Sn", 0.501, 0.6413, 0.6656], ["O", 0.6017, 0.2094, 0.8275], ["O", 0.0059, 0.4929, 0.9601], ["O", 0.4768, 0.4875, 0.96], ["O", 0.8636, 0.1673, 0.9619], ["Sn", 0.919, 0.9172, 0.8355], ["O", 0.674, 0.344, 0.6395], ["O", 0.994, 0.6613, 0.916], ["Sn", 0.3345, 0.3264, 0.9395], ["Sn", 0.0306, 0.1097, 0.7201], ["Sn", 0.2594, 0.292, 0.6679], ["O", 0.67, 0.357, 0.9608], ["O", 0.0235, 0.4566, 0.8142], ["Sn", 0.2971, 0.539, 0.8828], ["O", 0.328, 0.1609, 0.963], ["O", 0.8272, 0.8286, 0.9144], ["O", 0.4891, 0.4763, 0.6431], ["O", 0.3022, 0.7065, 0.8643], ["O", 0.153, 0.267, 0.8043], ["O", 0.1583, 0.3213, 0.9593], ["O", 0.8298, 0.1999, 0.6414], ["O", 0.5066, 0.942, 0.8022], ["O", 0.4264, 0.3417, 0.7994], ["Hf", 0.1869, 0.9641, 0.669], ["O", 0.15, 0.3385, 0.6404], ["Hf", 0.031, 0.6656, 0.7074], ["O", 0.853, 0.6604, 0.9601], ["O", 0.6752, 0.8115, 0.6433], ["Hf", 0.6777, 0.081, 0.8202], ["Hf", 0.6639, 0.1896, 0.6667], ["O", 0.2959, 0.1652, 0.6425], ["Sn", 0.1628, 0.5596, 0.7857], ["O", 0.1853, 0.1211, 0.6941], ["Hf", 0.4008, 0.8718, 0.6711], ["Hf", 0.992, 0.3627, 0.6657], ["Sn", 0.3998, 0.9067, 0.8713], ["Hf", 0.829, 0.9908, 0.9366], ["O", 0.1771, 0.3984, 0.853], ["O", 0.3663, 0.9654, 0.7461], ["O", 0.66, 0.9605, 0.9142], ["Sn", 0.4927, 0.8225, 0.9376], ["O", 0.5893, 0.8635, 0.7513], ["O", 0.5863, 0.0348, 0.6984], ["O", 0.5355, 0.0144, 0.6409], ["O", 0.0943, 0.0285, 0.7528], ["O", 0.2718, 0.062, 0.7943], ["O", 0.1019, 0.5243, 0.6957], ["Hf", 0.2587, 0.2194, 0.7708], ["Sn", 0.4148, 0.1731, 0.8236], ["O", 0.8294, 0.3357, 0.9146], ["O", 0.0517, 0.0563, 0.8628], ["Hf", 0.9963, 0.2758, 0.8265], ["O", 0.5157, 0.0818, 0.9015], ["O", 0.9789, 0.9718, 0.9608], ["Sn", 0.993, 0.8288, 0.9342], ["O", 0.0841, 0.2791, 0.693], ["O", 0.4802, 0.9854, 0.9603], ["O", 0.3945, 0.2217, 0.9117], ["O", 0.2918, 0.6348, 0.7483], ["O", 0.6674, 0.6475, 0.6865], ["Hf", 0.4122, 0.8426, 0.7671], ["O", 0.9169, 0.1554, 0.9088], ["Hf", 0.645, 0.6651, 0.8871], ["O", 0.8326, 0.2227, 0.8549], ["O", 0.8359, 0.217, 0.793], ["O", 0.0062, 0.508, 0.64], ["Hf", 0.48, 0.152, 0.7233]]}, "definitions": "The barrier for holes is the channel's valence edge less the insulator's, and that for electrons is the insulator's conduction edge less the channel's. By our own rule, the glass's valence edge passes over one filled level for every 20 anions, which in oxides usually puts it 0.2 to 0.7 eV under the highest, and with nitrogen can put it further. Its conduction edge passes over up to as many empty levels that are spread over fewer than ten atoms.", "run_times": ["r²SCAN and HSE06 on the channel's crystal (4 atoms): 11 s on 16 vCPUs (Intel Xeon).", "melt, quench and vibrations of the glass with PET-MAD, 6 runs (102 atoms): 1,471 to 1,591 s each on 4 vCPUs (AMD EPYC).", "r²SCAN relaxation of the glass in the DFT code, 6 runs (102 atoms): 178 to 935 s each on 16 vCPUs (AMD EPYC, Intel Xeon).", "levels of the glass in the DFT code, once with HSE06 and twice with dielectric-dependent PBE0, 6 runs (102 atoms): 383 to 2,407 s each on 16 vCPUs (AMD EPYC, Intel Xeon).", "melt and quench of the insulator on the channel with PET-MAD, 10 runs (285 atoms): 1,257 to 2,180 s each on 16 vCPUs (AMD EPYC).", "r²SCAN relaxation of the stack in the DFT code, 10 runs (375 atoms): 506 to 1,375 s each on 16 vCPUs (AMD EPYC, Intel Xeon)."]}